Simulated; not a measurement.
{"material": "amorphous Al₇₈Ge₁₇Si₅ oxide", "family": "silicate glasses and oxynitrides", "design": {"base": "Al", "second": "Si", "second_percent": 5, "third": "Ge", "third_percent": 17, "fourth": null, "fourth_percent": 0, "nitrogen": 0}, "nominal_atomic_percent": {"Al": 29.89, "Ge": 6.51, "O": 61.69, "Si": 1.92}, "method": "The learned potential PET-MAD-S 1.6 cooled 6 melts of about 100 atoms (starting temperature 2900 to 3200 K) at 63 to 70 K/ps, with its pressure corrected to DFT's, to 45% of their starting temperature, and then to 300 K in a few ps. r²SCAN+rVV10 then relaxed each glass's atoms and volume at 0 K. Springs kept the hot anions from pairing. So fast a quench leaves more disorder than a real glass has, and the composition may really crystallise or unmix. VASP then calculated the cells in r²SCAN+rVV10 at one k-point, without spin. A cell counts as relaxed if no force is over 0.15 eV/Å. A learned potential proposes how the ions follow a strain or a field, and directions in which it slides are pinned. That can leave one cell's modulus a fifth too high. The moduli are Voigt's averages, an upper bound. Neighbours are counted within 1.32 times the cation's usual distance to its three nearest anions, and their means are over the cations. The mean bond length averages each kind of bond's median. The formation energy is from the elements' crystals and molecules, whose runs had their own cutoff and k-meshes, with no correction. The electrons' responses are plain r²SCAN's. The spectrum is of independent electrons on a finer mesh, with the empty bands raised by HSE06's shift. Tauc's line is fitted where α is 30,000 to 200,000 per cm, and no gap is given where it ends well below the cells' lowest transitions. The index is at 633 nm, from ε∞ in a finite field, with that spectrum's dispersion.", "check_against_measurements": {"summary": "Against measurements on dense films and bulk glasses of oxides and oxynitrides, this method's mean error, and its root-mean-square error in a change, were: density 1% low and 5% (45 cases); Young's modulus 18% low and 21% (29 cases); index 1% high and 3% (34 cases); dielectric constant κ 3% low and 37% (76 cases); Tauc gap 13% low and 23% (31 cases, and 1 with no value). Over amorphous materials of all sorts, they were 1% high and 2% for 50 bond lengths, and 1% high and 13% for 53 coordination numbers. No formation energy or thermal conductivity was compared.", "properties": {"density": {"bar": "met", "least_change_taken_as_resolved": "12%"}, "Young's modulus": {"bar": "missed, with an error in a change of 21% (23% among films), against a bar of 11% and 64% for predicting no change", "least_change_taken_as_resolved": "26%"}, "refractive index": {"bar": "missed, with an error in a change of 4.1% among films, against a bar of 3.5% and 19% for predicting no change", "least_change_taken_as_resolved": "7%"}, "dielectric constant κ": {"bar": "missed, with an error in a change of 37% (45% among films), against a bar of 15% and 90% for predicting no change", "least_change_taken_as_resolved": "57%"}, "Tauc gap": {"bar": "missed, with an error in a change of 23%, against a bar of 9% and 39% for predicting no change", "least_change_taken_as_resolved": "26%"}, "mean bond length": {"bar": "missed, with an error in a change of 2.7% among films, against a bar of 2% and 22% for predicting no change", "least_change_taken_as_resolved": "4%"}, "mean coordination number": {"bar": "missed, with an error in a change of 13% (15% among films), against a bar of 10% and 69% for predicting no change", "least_change_taken_as_resolved": "17%"}}}, "density_g_per_cm3": {"mean": 3.475, "standard_error": 0.059, "cells": 6}, "youngs_modulus_gpa": {"mean": 142.381, "standard_error": 8.701, "cells": 6}, "refractive_index": {"mean": 1.698, "standard_error": 0.01, "cells": 4}, "static_dielectric_constant": {"mean": 8.79, "standard_error": 0.248, "cells": 4}, "tauc_gap_ev": {"mean": 4.852, "standard_error": 0.103, "cells": 4}, "mean_coordination": {"mean": 4.628, "standard_error": 0.051, "cells": 6}, "mean_bond_length_angstrom": {"mean": 1.806, "standard_error": 0.005, "cells": 6}, "formation_energy_ev_per_atom": {"mean": -2.909, "standard_error": 0.01, "cells": 6}, "reuss_lower_bound_on_youngs_modulus_gpa": 130.383, "neighbours": {"Al": {"O": {"number": 4.711, "median_distance_angstrom": 1.82}}, "Ge": {"O": {"number": 4.41, "median_distance_angstrom": 1.781}}, "O": {"Al": {"number": 2.28, "median_distance_angstrom": 1.82}, "Ge": {"number": 0.462, "median_distance_angstrom": 1.781}, "Si": {"number": 0.132, "median_distance_angstrom": 1.645}}, "Si": {"O": {"number": 4.083, "median_distance_angstrom": 1.645}}}, "spectrum": {"note": "Near and below the gap it includes the defect states that so fast a quench leaves.", "photon_energy_ev": [3.9, 4.4, 4.9, 5.4, 5.9, 6.4, 6.9, 7.4, 7.9], "epsilon_2": [0.0, 0.001, 0.008, 0.056, 0.149, 0.306, 0.546, 0.697, 0.865]}, "notes_on_the_results": {"remarks": ["HSE06's highest filled and lowest empty levels at Γ, which may be a defect's, lie 5.00, 4.94, 5.06, 4.42 eV apart in the cells. It puts the six levels on each side of the gap 1.30 eV further apart, on average, than r²SCAN does.", "Tauc's line is fitted to the cells' mean r²SCAN spectrum of independent electrons, raised by that much, where α is 30,000 to 200,000 cm⁻¹. α first reaches 10,000 cm⁻¹ at 5.45 eV and 100,000 cm⁻¹ at 6.90 eV.", "The cells' own indices are 1.704, 1.671, 1.716, 1.701, and those cells' mean density is 3.488 g/cm³."]}, "run_times": ["melt and quench on the learned potential PET-MAD-S 1.6 (with VASP's single points, to correct its pressure), 6 runs (99 to 102 atoms): 3,436 to 5,809 s each on 4 vCPUs (AMD EPYC, Intel Xeon).", "r²SCAN+rVV10 relaxation in VASP, 6 runs (99 to 102 atoms): 284 to 745 s each on 16 vCPUs (AMD EPYC, Intel Xeon).", "r²SCAN response to a field in VASP, 4 runs (99 to 102 atoms): 1,011 to 1,279 s each on 16 vCPUs (AMD EPYC).", "r²SCAN+rVV10 force constants in VASP, 4 runs (99 to 102 atoms): 869 to 1,189 s each on 16 vCPUs (AMD EPYC).", "r²SCAN+rVV10 elastic constants in VASP, 6 runs (99 to 102 atoms): 962 to 1,633 s each on 16 vCPUs (AMD EPYC, Intel Xeon).", "HSE06 levels in VASP, 4 runs (99 to 102 atoms): 82 to 211 s each on 16 vCPUs (AMD EPYC, Intel Xeon).", "r²SCAN optical spectrum in VASP, 4 runs (99 to 102 atoms): 275 to 552 s each on 16 vCPUs (AMD EPYC, Intel Xeon)."]}